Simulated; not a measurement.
{"formula": "Sr3Ti2O7", "space_group": "I4/mmm", "property": "relaxed structure and ground state", "method": {"name": "r²SCAN+D3", "program": "dft", "in_general": "The crystal is relaxed with density functional theory in a plane-wave PAW code, using r²SCAN+D3, with spin. That is r²SCAN, a meta-GGA functional, with the D3(BJ) correction for dispersion forces. DFT starts from a learned potential's guess (PET-MAD or PET-OMat) where that lies near the starting structure, and from the starting structure too where the guess goes far. A few collinear magnetic orders are tried wherever a moment survives, and the relaxation keeps the starting symmetry unless such an order lowers it. All this is at 0 K, for perfectly ordered crystals, without zero-point energy, spin–orbit coupling or a Hubbard U. D3 adds an attraction between pairs of atoms, whose strength goes by their elements and their numbers of neighbours. It is used with Becke–Johnson damping and without its three-body term. D4 has one, but its pair terms differ too, since they depend on charges and have other fitted numbers. In the binding between layers, chains or molecules, that difference outweighed the triples in about half of 38 crystals that we compared. For some elements the pairs' strength can change abruptly with the number of neighbours, which put steps of up to 75 meV per atom in the energies of their measured crystals as we scaled the cells. Such steps turned up with Cr, Mn, Fe, Co, Ni, Ge, Mo, Tc, Ru, Pd, In, Sn, W, Re, Tl and Pb, though seldom with some of them."}, "values": {"volume_Å3_per_atom": 12.78, "density_g_per_cm3": 5.1, "formation_energy_eV_per_atom": -3.447, "band_gap_eV": 2.37, "least_direct_gap_eV": 2.63, "magnetic_order": "none"}, "structure": {"cell": {"a": 3.889, "c": 20.273}, "sites": [["Sr", "2a", 0, 0, 0], ["Sr", "4e", 0, 0, 0.1844], ["Ti", "4e", 0, 0, 0.4024], ["O", "2b", 0, 0, 0.5], ["O", "4e", 0, 0, 0.3062], ["O", "8g", 0, 0.5, 0.0961]], "relaxed_in": "r²SCAN+D3", "starting_structure": "a measured one from the Crystallography Open Database", "before_relaxation": {"space_group": "I4/mmm", "cell": {"a": 3.899, "c": 20.4}, "sites": [["Sr", "2a", 0, 0, 0], ["Sr", "4e", 0, 0, 0.185], ["Ti", "4e", 0, 0, 0.405], ["O", "2b", 0, 0, 0.5], ["O", "4e", 0, 0, 0.31], ["O", "8g", 0, 0.5, 0.095]]}}, "measured": ["Measured at an unlisted temperature: a = 3.899 Å and c = 20.400 Å (Roczniki Chemii 33, 239, 1959; COD 1530317). The relaxed volume is 1.1% smaller. In the measured cell, the relaxed fractional coordinates put every atom within 0.08 Å of its measured place."], "notes_on_the_results": {"notes": ["Relaxed Sr₃Ti₂O₇: space group I4/mmm, 12 atoms in the primitive cell, 12.78 Å³ per atom, 5.10 g/cm³", "Neighbours: Sr1 has 12 O at 2.75 Å [SrO₁₂ cuboctahedron]. Sr2 has 9 O (1 at 2.47, 4 at 2.64 and 4 at 2.76 Å). Ti has 6 O (4 at 1.94, 1 at 1.95 and 1 at 1.98 Å) [TiO₆ octahedron]. O1 has 2 Ti at 1.98 Å (180° apart) and 4 Sr at 2.75 Å. O2 has 1 Ti at 1.95 Å and 5 Sr (1 at 2.47 and 4 at 2.76 Å). O3 has 2 Ti at 1.94 Å (178° apart) and 4 Sr (2 at 2.64 and 2 at 2.75 Å). The shortest Sr–Ti distance is 3.27 Å, Sr–Sr 3.74 Å and Ti–Ti 3.89 Å.", "Formation energy: −3.447 eV per atom, from fcc Sr (space group Fm-3m, ferromagnetic in r²SCAN+D3, unlike the real metal; the moments lower it by about 8 meV per atom), ω-Ti (space group P6/mmm; r²SCAN+D3 puts this form 22 meV per atom lower than hcp Ti) and O₂ molecules.", "Magnetism: no moments survive from a start with parallel spins.", "Band gap (r²SCAN+D3): 2.37 eV, indirect, from the zone-boundary point k = (0.5, 0.5, 0) to Γ. The least direct gap is 2.63 eV, at Γ. Here k is in the reciprocal axes of the conventional cell."]}, "run_times": {"this_calculation": ["r²SCAN+D3 single point, 2 runs (12 atoms): 7 s (64 k-points, spin-polarised) and 8 s (256 k-points) on 4 vCPUs.", "r²SCAN+D3 relaxation (12 atoms, 64 k-points, 6 steps): 8 s on 4 vCPUs (Intel Xeon).", "r²SCAN+D3 single point with band energies, 2 runs (12 atoms, 64 k-points): 6 s (bands at 20 k-points) and 9 s (bands at 56 k-points) on 4 vCPUs.", "s-dftd3, D3 dispersion energies at several volumes (12 atoms): 1 s on 4 vCPUs (AMD EPYC).", "Together these used 2.6 vCPU-minutes."]}}